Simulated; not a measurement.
{"formula": "RbNaCo2Cl8", "space_group": "P1", "property": "effective masses", "method": {"name": "r²SCAN+U+rVV10 without spin–orbit coupling or phonons, as the bare bands' conductivity masses, averaged over each edge's carriers at 300 K", "program": "The DFT code and BoltzTraP2 26.3.1"}, "notes": ["A carrier's mass is the harmonic mean over directions.", "The distance to the next band is the least at one k-point, among the states within 0.1 eV of the edge.", "The moments are held in their order, which a real crystal may have lost at 300 K. Another order, even of nearly the same energy, can halve or double a heavy mass.", "Values are capped at 50 mₑ. A heavier mass is only rough, and the interpolation's noise can make it far too light.", "These masses can depend strongly on the U, and with the same U two codes differed by a quarter in one of our tests. Real carriers in such a crystal may hop as small polarons, which are left out.", "The remaining notes are on the crystal's structure and ground state.", "In our tests on five chlorides and bromides, the gap in r²SCAN with a U was up to 1.5 eV too narrow.", "r²SCAN+U+rVV10 can choose the wrong magnetic order, or give one to a crystal that really has none.", "With a U, an order of the d orbitals can distort a crystal far more than it really does."], "caution": "Some of these results are doubtful; see the notes after them.", "values": {"electron_mass_mₑ": "over 50", "electron_masses_by_direction_mₑ": {"at 6° from a": 36, "at 7° from [111]": "over 50", "at 28° from [01−1]": "over 50"}, "electron_density_of_states_mass_mₑ": 21, "effective_density_of_conduction_states_at_300_K_per_cm3": 2.4e+21, "distance_to_the_next_conduction_band_of_its_spin_eV": 0.0, "hole_mass_mₑ": 14, "hole_masses_by_direction_mₑ": {"at 13° from [111]": 7.0, "at 13° from a": 17, "at 30° from [01−1]": 47}, "hole_density_of_states_mass_mₑ": 12, "effective_density_of_valence_states_at_300_K_per_cm3": 1.1e+21, "distance_to_the_next_valence_band_of_its_spin_eV": 0.0}, "structure": {"cell": {"a": 6.306, "b": 6.385, "c": 9.645, "alpha": 90.7, "beta": 108.16, "gamma": 119.52}, "sites": [["Rb", "1a", 0, 0, 0], ["Na", "1a", 0.0004, 0.5114, 0.5002], ["Co", "1a", 0.493, 0.7469, 0.2457], ["Co", "1a", 0.4981, 0.2508, 0.7554], ["Cl", "1a", 0.1134, 0.2092, 0.6748], ["Cl", "1a", 0.2288, 0.4315, 0.3171], ["Cl", "1a", 0.3179, 0.6585, 0.0038], ["Cl", "1a", 0.4764, 0.9122, 0.6869], ["Cl", "1a", 0.5333, 0.0885, 0.3273], ["Cl", "1a", 0.648, 0.3152, 0.9973], ["Cl", "1a", 0.7576, 0.5659, 0.6817], ["Cl", "1a", 0.883, 0.7998, 0.3154]], "relaxed_in": "r²SCAN+U+rVV10 (U = 2.3 eV on Co)", "starting_structure": "a calculated one from the Alexandria database"}, "ground_state": {"method": "r²SCAN+U+rVV10", "program": "dft", "energy_above_hull_meV_per_atom": 84, "magnetic_order": "antiferromagnetic"}, "notes_on_the_results": {"notes": ["Electrons: 36.1 mₑ at 6° from a, 76 at 7° from [111] and 720 at 28° from [01−1], with a harmonic mean of 71. Their density-of-states mass, with all bands and valleys, is 20.9 mₑ. At the edge's own wavevector, the next band of its spin lies 0.02 eV higher. Among the states within 0.1 eV of the edge, that vertical distance falls to zero.", "The gap of these bands, 1.47 eV, is well under HSE06's, 2.53, but HSE06 can overstate the gaps of such compounds, so either may be the nearer.", "The magnetic cell is twice as large as the crystal's primitive cell. That folds the bands, so the next band can be the same one, brought from another wavevector.", "The remaining notes are on the crystal's structure and ground state.", "The crystal's relaxation began in space group R-3 with 12 atoms in the primitive cell, and didn't keep that symmetry."], "on_the_method": {"known_error": "We have no test on magnets or on bands as narrow as its electrons' and holes', whose masses depend strongly on the functional and the U, and whose real carriers often hop as small polarons."}}, "run_times": {"this_property": ["r²SCAN+U+rVV10 single point with band energies, 6 runs (24 atoms, 72 k-points, spin-polarised): from 62 s (bands at 1 k-point) to 10 min (bands at 320 k-points) on 16 vCPUs (Intel Xeon), summing to 25 min.", "BoltzTraP2, band interpolation and Boltzmann transport (24 atoms, 28 bands, 421 irreducible k-points): 9 s on 4 vCPUs (Intel Xeon).", "Together these used 6.6 vCPU-hours."]}}